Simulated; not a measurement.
{"compound": "Ga(C4H10NO)(Me)2", "formula": "C6H16GaNO", "g_per_mol": 187.9, "ligands_with_charges_guessed_from_their_bond_lengths": {"C4H10NO": "CNCCC[O-], bound by 1 N and 1 O", "Me": "[CH3-], bound by 1 C"}, "crystal": "The start is a measured structure (at 153 K, Willner et al., 2008, doi:10.1039/b811792f; COD 7004762). As it's used here, it's in P2_1 and is made of molecules, with 2 C6H16GaNO in a primitive cell.", "method": "Plane-wave PAW DFT in VASP 6.6.1, at 520 eV, without spin–orbit coupling. rev-vdW-DF2 relaxed the crystal, with its cell and in its starting symmetry unless a mode at Γ proved clearly unstable, and the free molecule. r²SCAN-D4, r²SCAN+rVV10 and, in all but the dearest crystals, PBE0-D4 are single points on those structures. The compound is taken to stay this crystal and to evaporate whole: melting, other crystal forms, the loss of a ligand and decomposition weren't calculated, so a value doesn't show that it can be sublimed. Each molecule is in a cube that keeps it over 9 Å from its images, with a dipole correction. The crystal's k-mesh is 2×2×2 for its energies, in a primitive cell of 7.1×7.6×8.4 Å. PBE0's exact exchange is cut off at 7 Å in both phases. No larger or smaller molecule was tried in the vapour. Every method shares rev-vdW-DF2's harmonic vibrations. The crystal has no thermal expansion or disorder, which overstates the entropy of sublimation and the pressure. The gas is ideal, with one conformer and any mirror image. Above its melting point the real pressure is the liquid's, which is lower. The vibrations come from finite differences, of 0.015 Å in the gas and 0.015 Å in the crystal, in a cell of 200 atoms at one k-point, with Phonopy and no dipole–dipole correction. Imaginary modes count as real, and none as under 8 cm⁻¹. By our own approximation, each group that can turn has a weak further spring, so that its entropy tends to a free rotor's and doesn't grow without limit.", "known_errors": ["In a check against measurements, rev-vdW-DF2 met our marks for enthalpies and temperatures, but missed our mark for changes between like compounds. They're mostly halides, carbonyls, cyclopentadienyls and β-diketonates, with no amide or alkoxide. Some vibrations, single points and gases' shapes were redone after its first scores.", "On 69 measured crystals the enthalpy's mean error was 13% in rev-vdW-DF2, 13% in r²SCAN-D4, 19% in r²SCAN+rVV10 and 11% in PBE0-D4, with biases of +8%, +3%, +17% and +3%. Part of that is the measurements', as two of one compound differ by 13% on average, in the 39 that have several. In rev-vdW-DF2 the change between 92 like pairs was off by 14 kJ/mol (81% of its mean size), with the right sign in 40 of the 53 changes of 10 kJ/mol or more.", "On 29, the kelvins at which a measured pressure is reached were off by 8%, 12%, 8% and 12%, in that order of methods, and the pressures by a mean 1.0, 1.6, 1.0 and 1.7 powers of ten. For the 16 metal-organics, hypothetical packings included, log10 of the calculated pressure over the measured one averaged +1.2, +1.9, +0.1 and +2.4, and 9 M(acac)3's entropies of sublimation were 12 to 20% too high, which r²SCAN+rVV10's high enthalpies offset.", "Hypothetical packings were off by 24% in 25 enthalpies and 15% in 6 temperatures, in rev-vdW-DF2. The worst temperature, ZrBr4's, was off by -44%.", "A second DFT program, our DFT code, repeated 44 early crystals' static energies on the same structures. It differed by a mean 1.5% in r²SCAN+rVV10, but was always lower in rev-vdW-DF2: by 4 to 7% for compounds with carbon, and by up to 18% for halides.", "In small crystals, 680 eV (six tested) or finer grids (five) moved the static energies by 0.6% at most. Another 3 Å on the least vacuum and the mesh's least repeat (eleven) moved them by up to 0.3%, or 2% in SbI3. A larger cell for the vibrations moved six crystals' entropies by up to 1.6%, and their lowest optical modes by up to 7%, but in 39 whose first cell had forces of over 0.04 eV/Å it moved the entropy by up to 6%, and in 17 of those a low mode by 10 to 58%. ", "For a random 30 early molecules of over 35 atoms, a longer search of the gas's shapes, from another seed, gained at most 0.6 kJ/mol (0.3% of the static energy). "], "spin": {"net_unpaired_electrons": "0", "about": "No other spin of the crystal's own molecule was calculated."}, "sublimation": [{"change": "Ga(C4H10NO)(Me)2, crystal → Ga(C4H10NO)(Me)2, gas", "static_energy_kJ_per_mol": {"rev-vdW-DF2": 118.0, "r²SCAN-D4": 115.2, "r²SCAN+rVV10": 121.4, "PBE0-D4": 115.7, "range": "6.2 kJ/mol, 5% of their mean size"}, "enthalpy_at_298_K_kJ_per_mol": {"rev-vdW-DF2": 112.9, "r²SCAN-D4": 110.0, "r²SCAN+rVV10": 116.3, "PBE0-D4": 110.6, "range": "6.3 kJ/mol, 6% of their mean size"}, "entropy_at_298_K_and_1_bar_J_per_mol_K": 216, "zero_point_change_kJ_per_mol": -4.5}], "vapour_pressure_over_the_crystal": {"°C": [25, 100, 150, 200], "log10_Pa": {"r²SCAN-D4": [-3.0, 0.9, 2.7, 4.1], "r²SCAN+rVV10": [-4.1, 0.0, 1.9, 3.4], "PBE0-D4": [-3.1, 0.8, 2.6, 4.0]}, "K_at_which_it_is_133_Pa_(1_Torr)": {"rev-vdW-DF2": 417, "r²SCAN-D4": 407, "r²SCAN+rVV10": 430, "PBE0-D4": 409, "range": "23 K, 6% of their mean size"}}, "parts_of_the_first_static_energy_kJ_per_mol": {"parting_the_rigid_molecules_in_rev-vdW-DF2": 128.8, "their_relaxing_in_the_gas_in_rev-vdW-DF2": -10.7, "the_D4_term_of_r²SCAN-D4": 44.2, "the_D4_term_of_PBE0-D4": 75.5}, "in_rev-vdW-DF2": {"mean_bonds_Å": {"measured": {"Ga–O": 1.876, "Ga–C": 1.977, "Ga–N": 2.048}, "relaxed_crystal": {"Ga–O": 1.906, "Ga–C": 1.984, "Ga–N": 2.072}, "gas": {"Ga–O": 1.863, "Ga–C": 1.977, "Ga–N": 2.168}}, "crystal": {"stability": "In its first symmetry it had an imaginary mode at Γ, so it was pushed along that and relaxed again. That gained under 0.1 kJ/mol, so the first form was kept.", "density_g_per_cm3": 1.43, "short_contacts_between_molecules_Å": {"O···H": 1.74, "C···H": 2.59, "O···N": 2.8, "Ga···C": 4.21}, "lowest_optical_modes_at_Γ_cm-1": "32i 42 62 64 65 68 77 88 103 108 111 120", "space_group": "P2_1", "hall_symbol": "P 2yb", "cell_Å_and_degrees": [7.577, 7.126, 8.381, 90.0, 105.297, 90.0], "fractional_sites": "Ga 0.4023 0.2641 0.7191; O 0.3714 0.1165 0.8995; N 0.3511 0.5168 0.8208; C 0.2069 0.1526 0.9458; C 0.1965 0.3527 0.0090; C 0.3421 0.6759 0.7056; C 0.1813 0.5037 0.8770; C 0.1933 0.2269 0.5203; C 0.6625 0.2598 0.7163; H 0.0850 0.1259 0.8401; H 0.1987 0.0531 0.0451; H 0.3184 0.3804 0.1126; H 0.0762 0.3642 0.0596; H 0.3273 0.8106 0.7664; H 0.2251 0.6569 0.5968; H 0.4683 0.6800 0.6639; H 0.1540 0.6425 0.9248; H 0.0657 0.4732 0.7684; H 0.2327 0.2544 0.4049; H 0.0762 0.3185 0.5207; H 0.1453 0.0804 0.5164; H 0.6983 0.1245 0.6694; H 0.7528 0.2806 0.8413; H 0.6917 0.3714 0.6358; H 0.4588 0.5446 0.9271"}, "gas": {"Ga(C4H10NO)(Me)2": {"search": "The learned potential OrbMol-v2 relaxed 16 shaken starts, with any groups turned, and no other isomer tried. DFT relaxed the shape that it has in the crystal's start, and the potential's lowest. They ended within 0.3 kJ/mol.", "ligand_atoms_at_bonding_distance": "Ga has 2 C and 1 N and 1 O", "dipole_D": 4.76, "symmetry_within_0.3_Å": {"symmetry_number": 1, "is_chiral": true}, "lowest_modes_cm-1": "51 60 79 106 128 138 144 172 194 222 234 295", "structure_Å": "Ga -0.584 0.486 -0.385; O -1.226 -1.184 0.135; N 1.463 -0.200 -0.186; C -0.762 -1.692 1.363; C 0.731 -2.049 1.331; C 2.470 0.840 -0.456; C 1.657 -0.851 1.135; C -0.703 1.911 0.987; C -0.805 0.729 -2.330; H -0.933 -0.980 2.204; H -1.335 -2.608 1.607; H 0.903 -2.786 0.524; H 1.010 -2.540 2.280; H 3.499 0.446 -0.380; H 2.350 1.649 0.279; H 2.311 1.254 -1.461; H 2.717 -1.157 1.240; H 1.461 -0.084 1.904; H -1.725 2.319 1.001; H -0.021 2.746 0.764; H -0.479 1.545 2.001; H -1.864 0.910 -2.568; H -0.495 -0.176 -2.875; H -0.229 1.585 -2.712; H 1.520 -0.926 -0.910"}}}, "run_times": ["r²SCAN single point on a molecule, to choose its spin, in VASP (25 atoms): 40 s on 16 vCPUs (Intel Xeon).", "rev-vdW-DF2 relaxation of a crystal and its cell in VASP, 2 runs (50 atoms): 181 to 203 s each on 16 vCPUs (AMD EPYC).", "rev-vdW-DF2 force constants of a crystal by finite differences in VASP, 3 runs (200 atoms): 4,739 to 6,356 s each on 16 vCPUs (AMD EPYC).", "phonons and free energies from the force constants, in Phonopy (50 atoms): 2 s on 4 vCPUs (Intel Xeon).", "single points on a crystal, up to r²SCAN+rVV10, in VASP (50 atoms): 100 s on 16 vCPUs (AMD EPYC).", "single points on a crystal, up to PBE0, in VASP (50 atoms): 245 s on 16 vCPUs (AMD EPYC).", "rev-vdW-DF2 single point on a molecule in its crystal's shape, in VASP (25 atoms): 57 s on 16 vCPUs (AMD EPYC).", "a search of a molecule's shapes, with the learned potential OrbMol-v2 (25 atoms): 24 s on 8 vCPUs (AMD EPYC).", "rev-vdW-DF2 relaxation of a molecule in VASP, 2 runs (25 atoms): 269 to 364 s each on 16 vCPUs (AMD EPYC).", "rev-vdW-DF2 force constants of a molecule by finite differences in VASP, 3 runs (25 atoms): 1,124 to 1,596 s each on 16 vCPUs (AMD EPYC).", "single points on a molecule, up to r²SCAN+rVV10, in VASP (25 atoms): 217 s on 16 vCPUs (AMD EPYC).", "single points on a molecule, up to PBE0, in VASP (25 atoms): 85 s on 16 vCPUs (AMD EPYC)."]}